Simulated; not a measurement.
{"formula": "CaZn(TeO3)2", "space_group": "C2/c", "property": "one free layer's structure and bands, and the energy to peel it off the crystal", "method": {"name": "r²SCAN+rVV10, with HSE06 for the gap that is marked so", "program": "dft", "known_error": "In our tests its exfoliation energies lay within the wide scatter of measurements for three crystals and 35% under the one measurement for a fourth, the gaps of 11 monolayers were on average a fifth narrower than tunnelling spectra give on a substrate (which itself narrows them), and the ionisation energies of three dichalcogenides were within 0.15 eV of the usual values on a substrate, so that with the narrow gaps their affinities came out 0.4 to 0.6 eV too large, while wide-gap BN's ionisation energy was 1.5 eV too small. Those tests were all without HSE06."}, "notes": ["Energies are for each Å² that the layer has in the crystal.", "Here k is in the reciprocal vectors of the layer's cell.", "The layer's other figures leave out spin–orbit coupling.", "The shortest contact between the crystal's layers is Te–O.", "The layer was relaxed with about 14 Å of vacuum between its images, keeping its symmetry, and wasn't tested for distortions or unstable vibrations.", "The space group and the ground state are the bulk crystal's, as are the sizes of the errors in the later notes, though their warnings about the method hold for the layer too.", "The remaining notes are on the crystal's structure and ground state.", "The gap in r²SCAN+rVV10 is typically 20 to 30% too narrow, by our tests."], "caution": "Some of these results are doubtful; see the notes after them.", "values": {"exfoliation_energy_meV_per_Å2": null, "exfoliation_energy_without_relaxing_the_layer_meV_per_Å2": 26.8, "layer_band_gap_eV": null, "layer_spacing_in_the_crystal_Å": 6.82, "shortest_contact_between_layers_Å": 2.79}, "structure": {"free_layer": {"layer_group_in_its_standard_setting": "p112/a", "cell": {"a": 6.138, "b": 7.624, "gamma": 105.73}, "columns": ["element", "x", "y", "height_Å"], "atoms": [["Ca", 0.25, 0.75, -0.516], ["Ca", 0.75, 0.25, 0.516], ["Zn", 0.25, 0.25, -0.634], ["Zn", 0.75, 0.75, 0.634], ["Te", 0.6929, 0.5078, -2.189], ["Te", 0.8071, 0.9922, -2.189], ["Te", 0.1929, 0.0078, 2.189], ["Te", 0.3071, 0.4922, 2.189], ["O", 0.0224, 0.8645, -2.037], ["O", 0.4776, 0.6355, -2.037], ["O", 0.5236, 0.2744, -1.641], ["O", 0.9764, 0.2256, -1.641], ["O", 0.678, 0.9431, -0.47], ["O", 0.822, 0.5569, -0.47], ["O", 0.178, 0.4431, 0.47], ["O", 0.322, 0.0569, 0.47], ["O", 0.0236, 0.7744, 1.641], ["O", 0.4764, 0.7256, 1.641], ["O", 0.5224, 0.3645, 2.037], ["O", 0.9776, 0.1355, 2.037]], "relaxed_in": "r²SCAN+rVV10"}, "bulk_crystal": {"cell": {"a": 8.613, "b": 13.644, "c": 5.803, "beta": 98.61}, "sites": [["Ca", "4e", 0, 0.1579, 0.25], ["Zn", "4e", 0, 0.7512, 0.25], ["Te", "8f", 0.2032, 0.4076, 0.1658], ["O", "8f", 0.0831, 0.2975, 0.0477], ["O", "8f", 0.1528, 0.1621, 0.6237], ["O", "8f", 0.1817, 0.0714, 0.0746]], "relaxed_in": "r²SCAN+rVV10", "starting_structure": "a calculated one from the Alexandria database"}}, "ground_state": {"method": "r²SCAN+rVV10", "program": "dft", "energy_above_hull_meV_per_atom": 77, "magnetic_order": "none"}, "notes_on_the_results": {"notes": ["As the free layer relaxes it breaks or forms bonds (Ca–O goes from 3.85 to 2.47 Å), so it's no longer the crystal's layer. The state of the free layer is in doubt, since its cell was still changing at our limit on its steps. So the relaxed layer's figures are unreliable, and none is given as a value. Its structure is given as its runs left it.", "The layer changes its shape when it's freed, with atoms moving by up to 1.1 Å.", "Where the edges lie is less sure than the gap, since other valleys may come close.", "In HSE06, by the DFT code, at the same positions and without spin–orbit coupling, the layer's gap is 5.19 eV, indirect by 0.22 eV. The crystal's gap in HSE06 is 4.45 eV.", "In the DFT code's r²SCAN+rVV10, the layer's gap is 4.26 eV with spin–orbit coupling and 4.28 eV without."]}, "run_times": {"this_property": ["r²SCAN+rVV10 single point, 5 runs (20 atoms): from 21 s (12 k-points, cell with vacuum) to 28 s (10 k-points, cell with vacuum) on 4 vCPUs (AMD EPYC), summing to 2.0 min.", "r²SCAN+rVV10 single point, 7 runs (20 atoms, 48 k-points): 7 to 10 s each on 16 vCPUs (AMD EPYC), summing to 59 s.", "r²SCAN+rVV10 relaxation in a fixed cell, 12 runs (20 atoms, 12 k-points, cell with vacuum): from 12 s (7 steps) to 20 s (6 steps) on 16 vCPUs (AMD EPYC), summing to 3.2 min.", "r²SCAN+rVV10 single point with band energies, 6 runs (20 atoms, 12 k-points, cell with vacuum): from 13 s (bands at 27 k-points) to 26 s (bands at 44 k-points) on 16 vCPUs (AMD EPYC), summing to 2.0 min.", "HSE06 single point with band energies (20 atoms, 9 k-points, bands at 3 k-points, cell with vacuum): 26 s on 32 vCPUs (AMD EPYC).", "HSE06 single point with band energies (20 atoms, 24 k-points, bands at 4 k-points): 21 s on 16 vCPUs (AMD EPYC).", "r²SCAN+rVV10+SOC single point with band energies (20 atoms, 10 k-points, bands at 17 k-points, cell with vacuum): 36 s on 16 vCPUs (AMD EPYC).", "Together these used 2.3 vCPU-hours."]}}